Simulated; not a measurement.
{"film": "amorphous In–Ga–Zn oxide (In:Ga:Zn = 3:1:2)", "defect": "a proton", "series": "Protons in whole cells of amorphous In–Ga–Zn oxides, from film to film", "method": "Plane-wave PAW DFT in our DFT code, at the one k-point (¼, ¼, ¼) and at the film's own fixed lattice. r²SCAN found the structures, with the middle of a smooth cutoff at 330 eV in the searches and then at 540 eV. HSE06, DD-PBE0 and HISS are single points at those structures, at 510 eV. DD-PBE0 has 1/ε∞ = 0.26 of exact exchange, by the film's calculated ε∞, and HISS is a double range-separated hybrid. An even number of electrons was relaxed without spin, and then tested for a lower magnetic state in r²SCAN, but not in the hybrids. \"HSE06, relaxed\" has each structure converged again in HSE06. The search alone was at the k-point (½, ½, ½). A site is named by the metals about its O in the perfect film. The proton was relaxed from three starts on every O, and from more on the lower ones, with no anneal of the film. The hydride was relaxed in holes throughout the cell, and again about the lowest. A minimum or a hop wasn't kept if its atoms that move over 0.5 Å are 20 or more, and form a chain across the cell, and so join their own images. A glass can relax for good when it's disturbed. So at low or limiting minima the defect was undone and the film relaxed, and any gain of over 0.05 eV was added back there, and at each minimum that is nearer to that film than to the first. That test can miss a gain, so a low site may still owe some of its depth to one. It can also find a gain that a form hadn't taken, which puts that form too high. At −1, H was also searched throughout the cell as a hydroxyl beside two electrons that metals trap, mostly by drawing two metals together as the O between them made way. That search was at (¼, ¼, ¼), and passed over any form whose undoing left the glass itself lower. Each such form has its own correction for images. It had no hops, so how fast it arises is unknown. The table's energies are r²SCAN single points at 540 eV on the search's structures. An O's lowest minimum may also be one that the search for hops came upon, and the low sites were searched hardest. The cell's lowest were relaxed again at 540 eV. A linear fit of ours, of the hybrids' energies to interatomic distances, then picked any further minima of charge +1 that a hybrid might put under the lowest, and up to three of those were converged too. One was passed over if it lay in another relaxed film, or if its own or a neighbour's undoing showed a gain in r²SCAN, or by that fit one of over half its depth in a hybrid. No value is the fit's. A formation energy has the Fermi level at the same method's conduction edge, with the atoms at rest, counts O from ½O₂ and H from ½H₂, and has Kumagai and Oba's correction for a charge's images, as the mean over the cell's converged structures at that charge. The level is the Fermi level at which the lowest forms that were found at the two charges tie, wherever they lie in the cell. It's counted from that edge, so one in the gap is negative. Lengths, charges and harmonic wavenumbers are r²SCAN's. In, Ga and Zn count as bonded to O within 2.65, 2.35 and 2.5 Å, and to H within 2.45, 2.2 and 2.25. A bond to O is broken or made if it passes that by 0.15 Å on both sides.", "film's_making": "The film is modelled by 7 cubic, periodic and stoichiometric cells of 168 atoms, with no surface and no hydrogen of their own. A learned potential cooled each from a melt, at 10 K/ps from 1,900 to 700 K, at no pressure. 1 more of this film's cells was dropped for beginning to crystallise. r²SCAN relaxed the cells to zero pressure, though a cube keeps a shear stress of about 1 GPa, and aged them: it put a vacancy (neutral, and +2) or a proton at each O, or a hydride beside each metal atom, relaxed, undid that and relaxed again, and kept any form that was over 0.04 eV lower with no O–O or metal–metal bond. A wider search can still find lower ones. A sputtered or ALD film isn't made so, and its structure may differ.", "known_errors": "In six cells of different compositions, r²SCAN's search for the proton went on with more starts at every O and about 70% more hops, which lowered the lowest site in one, by 0.06 eV. An anneal by a learned potential, of 32 ps at up to 900 K, then led to a deeper site in two, by 0.12 and 0.18 eV (9 and 15% of the long-range barrier), or in all six, by up to 0.5, if changes that span the cell count. None of those cells was of lowered density. Some of a site's depth in a hybrid may be a gain of the film's that r²SCAN lacks. The remaining tests were of defects at single sites in such films. Forms in five compositions were relaxed again in cells eight times as large, in r²SCAN at the lower cutoff and with no new search. Some bare vacancies then gave their electrons to the band, and fell by 0.4 to 1.5 eV (30% of r²SCAN's gap or more), so the small cell can hold forms that a film wouldn't. They were all three neutral ones whose filled level lay within 0.3 eV of the conduction edge, three of 13 from there to 0.7, and seven of nine at +1 within 0.6, but none of 13 deeper forms. With electrons kept at the defect, 39 levels moved by 0.05 eV (root mean square; 4% of that gap), and 81 formation energies by 0.06, but 20 others, in which more than five atoms move over 0.5 Å, by 0.18 (15%). At the same structures, 16 r²SCAN levels differed in VASP by 0.04 eV, and 40 formation energies by 0.07 (root mean squares; 3 and 5% of the gap). From each method's conduction edge, 29 levels lay on average 0.57 eV higher in r²SCAN than in the RPA with G₀W₀'s edge, and 0.40 higher in HSE06 (19 and 14% of G₀W₀'s gap). DD-PBE0's and HISS's differed from the RPA's by 2 and 5% of it (root mean squares), though their gaps are 17% wider. Those tests were made before the hydroxyl was searched at −1. With about twice the starts its energy stayed within 0.05 eV at 17 of 24 sites, fell at six, by up to 0.3 eV (about 25% of r²SCAN's gap), and rose at one, by 0.4. A site then also starts from the whole cell's other minima, which lowered about one in eight, by a median of 0.3 eV and up to 1.2. Others may be missed by as much. In cells eight times as large, 20 forms with two electrons trapped beside one H were relaxed again too. Five of the nine whose filled level lay over r²SCAN's conduction edge or within 0.3 eV of it gave them to the band, but none of 11 deeper ones. With their electrons kept, their levels moved by 0.05 eV (root mean square; 3% of r²SCAN's gap). With the hydroxyl, 13 r²SCAN levels differed in VASP by 0.02 eV (2% of the gap), and 11 lay on average 0.57 eV over the RPA's, HSE06's 0.36 over, DD-PBE0's 0.04 under and HISS's 0.06 over (19, 12, 1 and 2% of G₀W₀'s gap). The correction for images puts its whole charge at the H, which by a model of two point charges lowers its level by about 0.02 eV.", "lab_check": "We found no measured thermodynamic level or formation energy of this defect in an amorphous film, so those and their trends with composition are unchecked. r²SCAN and HSE06 make H a shallow donor in crystalline ZnO, In₂O₃ and β-Ga₂O₃, as H or muonium is observed to be, while DD-PBE0 and HISS put its (+1/−1) level 0.3 eV under β-Ga₂O₃'s conduction edge. In dense amorphous InGaZnO₄ each method makes the lowest H⁺ stabler than the lowest H⁻ up to the conduction edge, in all eight cells, and in HSE06 no neutral atom was stable at any of 58 sites, as measured carriers and muons imply. A hydroxyl beside two trapped electrons, which was searched after that check, is stabler than the cell's lowest H⁺ at the edge in one of them in DD-PBE0 and HISS, and in none in r²SCAN or HSE06. With no bar set, H⁻'s filled level there (at the 50 or so sites where it stood out from the valence band) was on average 27% shallower in HSE06 than a measured state that grows with H but may be OH's, and 3 to 6% deeper in HISS and DD-PBE0. Five of hydrogen's harmonic wavenumbers in crystalline ZnO and In₂O₃ were 5.3% from measured ones in r²SCAN (root mean square, with the stretches' anharmonicity taken out), which just misses our bar of 5%. HSE06's gap of amorphous InGaZnO₄ is 21% under measured ones, and DD-PBE0's and HISS's are 8 to 9% over.", "cell": {"name": "cell 6", "atoms": "In36 Ga12 Zn24 O96", "side_Å": 12.86, "film's_density_g/cm³": 6.19, "defects_per_cm³": "5e+20"}, "table_in_r²SCAN": {"columns": "the O and its metals; and at its lowest minimum, H's distances to that O and to the next in Å, the furthest move of an atom of the film in Å, and the energy. Energies are in eV, over the table's lowest.", "rows": ["72 InZn3 1.024 1.52 0.5 0.61", "73 In2Zn2 1.000 1.66 0.4 1.02", "74 InGaZn2 0.977 1.92 1.4 0.77", "75 In3Ga 0.975 2.27 0.4 0.64", "76 In4 0.991 1.86 0.6 0.09", "77 In3Zn 1.007 1.58 0.6 0.09", "78 InGaZn 0.990 1.72 1.4 0.11", "79 InGaZn 0.983 1.95 0.5 1.08", "80 InGaZn 0.989 2.10 0.3 0.86", "81 In2Zn 0.973 2.44 0.3 0.74", "82 InGaZn 1.006 1.74 0.4 0.51", "83 InGaZn2 0.986 2.05 0.7 0.85", "84 In3 0.994 1.78 0.3 0.37", "85 In3Zn 0.982 2.00 0.9 0.34", "86 In4 1.015 1.55 1.6 0.20", "87 In3Zn2 0.985 1.83 0.9 1.04", "89 InGa2 1.027 1.50 0.2 0.50", "90 In3 0.969 2.23 0.3 0.62", "91 In2Ga 0.973 2.34 0.2 0.60", "92 In3Zn 1.040 1.50 1.3 0.80", "93 In3 0.967 2.25 0.1 0.33", "94 In2GaZn 0.966 2.40 0.7 0.71", "95 In3Ga 0.970 1.94 0.6 0.44", "96 In2Zn2 0.996 1.74 0.7 1.60", "97 In4Zn 0.996 1.72 0.5 1.06", "98 InGaZn2 0.992 1.80 0.9 1.44", "99 In2Zn2 0.973 2.29 0.7 1.67", "100 In3Ga 0.984 1.75 0.5 1.30", "101 InGa2 1.005 1.63 0.6 0.99", "102 InGaZn 0.990 1.86 0.6 1.00", "103 GaZn3 1.001 1.66 1.1 0.72", "104 In3Zn 0.999 1.65 0.8 0.75", "105 In2GaZn 1.002 1.65 0.5 0.96", "106 InZn3 0.979 2.05 0.9 0.28", "107 GaZn3 0.984 1.86 1.3 0.61", "108 InGaZn2 0.980 2.21 0.5 1.33", "109 In2GaZn 0.979 2.25 1.6 1.24", "110 In2Zn2 1.032 1.54 1.5 0.40", "111 In3Zn 0.972 2.13 1.3 0.33", "112 In2Zn2 0.996 1.64 0.9 0.44", "113 In2Zn 1.010 1.69 0.4 0.33", "114 In3Zn 0.973 2.13 1.3 0.63", "115 In2Zn 1.006 1.67 0.2 0.35", "116 In3Zn 0.990 1.83 0.5 0.88", "117 In2Zn2 0.976 2.14 1.1 0.41", "118 InGaZn2 0.990 1.82 0.5 1.10", "119 In3Zn 0.992 1.71 0.5 1.19", "120 In2Ga 1.015 1.53 0.9 0.00", "121 InGaZn2 0.990 1.90 0.5 1.44", "122 In2Ga 1.001 1.69 0.4 0.22", "123 In4 1.010 1.62 0.6 1.03", "124 InGa2Zn 1.036 1.42 1.1 0.43", "125 InGaZn 0.970 2.00 1.1 0.74", "126 In2Zn2 0.997 1.68 0.6 1.24", "127 In2Zn2 0.970 2.09 0.6 0.79", "128 InZn3 0.970 2.45 0.7 0.53", "129 In2Zn 0.976 1.97 0.3 0.10", "130 InGa2Zn 1.010 1.56 0.5 0.55", "131 In2Zn2 1.000 1.59 1.0 0.59", "132 GaZn2 0.987 1.87 0.3 0.75", "133 InGaZn2 1.011 1.61 0.6 0.97", "134 In3Ga 1.034 1.50 0.6 1.31", "135 In3Zn 1.025 1.54 0.5 0.85", "136 In3Zn 0.969 2.71 0.7 0.86", "137 In2GaZn 1.005 1.69 0.3 0.86", "138 In2GaZn 0.973 2.05 0.7 0.70", "139 In3Ga 1.026 1.49 0.8 1.37", "140 In2GaZn 0.990 1.76 1.3 0.68", "141 InGa2 0.980 2.21 0.3 1.51", "142 In2Ga 0.988 1.76 0.2 0.83", "143 In2Ga 1.027 1.58 0.8 0.91", "144 In4 1.035 1.49 1.5 0.27", "145 In2Zn2 0.966 2.42 0.5 1.07", "146 In3Ga 0.988 1.67 0.9 0.67", "147 InGaZn2 0.968 2.11 1.0 0.72", "148 InZn2 0.978 2.04 0.4 0.77", "149 In4 0.985 1.88 0.6 0.88", "150 In2GaZn 1.009 1.59 0.6 0.64", "151 In3Zn 0.990 1.76 0.8 0.59", "152 In3Zn 0.967 2.26 1.2 0.59", "153 In3Zn 0.979 1.86 0.9 0.73", "154 In3Ga 0.978 1.92 0.9 1.42", "155 In4 1.062 1.42 0.6 1.09", "156 In2Zn2 1.029 1.49 0.7 0.33", "157 In2Zn2 1.007 1.66 0.4 0.64", "158 InZn3 0.977 1.93 1.2 0.41", "159 InGaZn2 0.976 2.04 0.8 1.17", "160 In2Zn2 0.974 2.24 1.2 0.86", "161 In3 0.997 1.73 0.3 0.77", "162 InGaZn 0.982 2.11 0.6 0.81", "163 InGaZn2 0.993 1.71 0.8 0.98", "164 In3 0.979 2.03 0.3 0.32", "165 In3Zn 0.991 1.72 0.5 1.49", "166 In3Ga 1.011 1.63 0.7 1.56", "167 In3Zn 0.981 1.88 1.2 1.11"], "mean_eV": 0.77, "standard_deviation_eV": 0.38, "mean_by_metals_eV": {"In2Zn": "0.38 at 4 sites", "InZn3": "0.46 at 4 sites", "In3": "0.48 at 5 sites", "In2Ga": "0.51 at 5 sites", "In4": "0.59 at 6 sites", "InGaZn": "0.73 at 7 sites", "In3Zn": "0.75 at 15 sites", "In2GaZn": "0.83 at 7 sites", "In2Zn2": "0.85 at 13 sites", "InGa2": "1.00 at 3 sites", "InGaZn2": "1.08 at 10 sites", "In3Ga": "1.09 at 8 sites"}}, "O_on_which_no_minimum_was_kept": {"Ga2Zn": 1}, "cell's_gap_eV": {"r²SCAN": 1.11, "HSE06": 2.2, "DD-PBE0": 2.98, "HISS": 3.09, "HSE06, relaxed": 2.25}, "lowest_at_charge_+1": [{"site": "O 120 (In2Ga)", "its_metals_in_the_perfect_film_(and_how_many_O_each_has)": "Ga at 1.81 Å (4 O), In at 2.07 Å (6 O), In at 2.14 Å (6 O)", "hydrogen_is": "a hydroxyl", "hydrogen": [{"nearest_O_Å": 1.015, "next_O_Å": 1.53, "between_those_O_Å": 2.54, "nearest_O's_metals": "Ga at 1.86 Å (5 O), In at 2.11 Å (6 O)", "Bader_charge_e": 0.63}], "H's_wavenumbers_cm⁻¹": [2714, 1295, 991], "film's_change": {"furthest_move": "O by 0.91 Å", "move_over_0.5_Å": "4 O and 1 In", "bonds_broken": "2 In–O, 1 Ga–O and 1 Zn–O", "bonds_made": "2 In–O and 1 Ga–O"}, "atoms_within_3.5_Å_xyz": "H 0.00 0.00 0.00; O -0.81 0.24 -0.56; O 1.32 -0.27 0.73; Ga -0.16 1.67 -1.57; O -1.09 0.12 2.09; In 0.21 -1.56 2.13; In -2.65 -0.16 0.40; O 0.48 -2.39 -1.17; O 0.10 2.79 0.05; In 2.50 -1.43 -0.54; In -0.42 2.16 1.94; O -1.99 -2.19 0.78; O 1.65 1.85 -2.00; Zn 2.33 0.51 2.15; O -0.49 0.53 -3.16; In -1.66 -2.75 -1.22", "formation_energy_eV": {"r²SCAN": -1.31, "HSE06": -1.1, "DD-PBE0": -0.76, "HISS": -0.62, "HSE06, relaxed": -1.07}}, {"site": "O 76 (In4)", "its_metals_in_the_perfect_film_(and_how_many_O_each_has)": "In at 2.17 Å (6 O), In at 2.22 Å (6 O), In at 2.28 Å (7 O), In at 2.33 Å (6 O)", "hydrogen_is": "a hydroxyl", "hydrogen": [{"nearest_O_Å": 0.991, "next_O_Å": 1.86, "between_those_O_Å": 2.83, "nearest_O's_metals": "In at 2.23 Å (6 O), In at 2.28 Å (6 O), In at 2.40 Å (7 O)", "Bader_charge_e": 0.61}], "H's_wavenumbers_cm⁻¹": [3250, 1098, 905], "film's_change": {"furthest_move": "O by 0.63 Å", "move_over_0.5_Å": "1 O", "bonds_broken": "1 In–O"}, "atoms_within_3.5_Å_xyz": "H 0.00 0.00 0.00; O 0.29 -0.86 -0.40; O -0.81 1.63 0.40; O 1.49 0.71 1.69; In 2.55 -0.55 0.31; In -1.69 -2.00 -0.56; In 0.63 -0.60 -2.59; Ga -0.08 2.56 -0.98; In -2.58 0.68 1.02; O -0.42 1.44 -2.47; O -2.18 -1.40 1.34; O -1.04 0.59 2.81; O -2.92 -0.18 -1.06; O 2.61 -0.02 -1.86; In 0.05 2.34 2.29; In 0.51 -0.72 3.16; O 1.76 -2.02 1.97; O 1.75 2.72 -1.04; O -0.97 -2.04 -2.56", "formation_energy_eV": {"r²SCAN": -1.22, "HSE06": -1.08, "DD-PBE0": -0.75, "HISS": -0.76, "HSE06, relaxed": -1.05}}, {"site": "O 129 (In2Zn)", "its_metals_in_the_perfect_film_(and_how_many_O_each_has)": "Zn at 1.96 Å (5 O), In at 2.10 Å (6 O), In at 2.22 Å (6 O)", "hydrogen_is": "a hydroxyl", "hydrogen": [{"nearest_O_Å": 0.976, "next_O_Å": 1.97, "between_those_O_Å": 2.82, "nearest_O's_metals": "Zn at 2.08 Å (5 O), In at 2.16 Å (6 O), In at 2.65 Å (6 O)", "Bader_charge_e": 0.57}], "H's_wavenumbers_cm⁻¹": [3506, 1067, 774], "film's_change": {"furthest_move": "In by 0.31 Å"}, "atoms_within_3.5_Å_xyz": "H 0.00 0.00 0.00; O 0.75 -0.01 -0.62; O -1.92 -0.38 0.18; O 0.14 1.30 1.91; In 1.92 1.17 0.76; In -1.62 -0.01 -1.81; Ga -1.21 -1.83 1.05; Zn 0.86 -1.89 -1.50; O 0.44 -2.51 0.52; O -0.39 1.56 -2.65; Zn 0.56 -0.09 3.17; O -0.97 -2.07 -2.28; O 2.26 -0.58 2.25; O -1.15 -1.27 2.85; In -1.32 2.70 1.68", "formation_energy_eV": {"r²SCAN": -1.21, "HSE06": -1.13, "DD-PBE0": -0.81, "HISS": -0.86, "HSE06, relaxed": -1.14}}], "lowest_H⁻_at_charge_−1,_from_157_starts": [{"hydrogen_is": "H on metal", "hydrogen": [{"nearest_O_Å": 2.652, "its_metals": "In at 1.82 Å (4 O), Zn at 1.98 Å (5 O)", "Bader_charge_e": -0.43}], "H's_wavenumbers_cm⁻¹": [1530, 798, 646], "film's_change": {"furthest_move": "O by 1.96 Å", "move_over_0.5_Å": "2 O", "bonds_broken": "1 In–O", "bonds_made": "2 In–O"}, "atoms_within_3.5_Å_xyz": "H 0.00 0.00 0.00; In -1.65 -0.02 -0.75; Zn 1.16 0.33 -1.57; O 0.92 -1.93 1.57; O -2.03 1.66 0.52; O 2.67 0.19 -0.08; O 0.68 1.32 2.25; O -0.67 0.42 -2.58; Ga 2.18 -1.60 0.27; O 1.48 -1.87 -1.37; In 0.15 2.65 0.75; O 0.74 2.42 -1.33; Zn 0.61 -0.54 2.81; O -1.82 -2.06 -1.26", "formation_energy_eV": {"r²SCAN": 1.16, "HSE06": 0.97, "DD-PBE0": 0.61, "HISS": 0.46, "HSE06, relaxed": 0.94}}, {"hydrogen_is": "H on metal", "hydrogen": [{"nearest_O_Å": 2.572, "its_metals": "Zn at 1.67 Å (3 O), Zn at 1.77 Å (4 O)", "Bader_charge_e": -0.46}], "H's_wavenumbers_cm⁻¹": [1400, 1166, 545], "film's_change": {"furthest_move": "Zn by 0.80 Å", "move_over_0.5_Å": "1 Zn", "bonds_broken": "1 Zn–O"}, "atoms_within_3.5_Å_xyz": "H 0.00 0.00 0.00; Zn 0.60 1.23 0.97; Zn -1.10 0.80 -1.13; O 1.42 -2.04 0.66; O -0.12 2.59 -0.55; In -0.23 -1.63 2.08; O -2.62 -0.26 -0.53; O 0.36 0.31 2.66; O 0.05 0.75 -2.72; Zn 0.78 -2.46 -1.15; O -1.68 -2.41 0.73; O 2.33 2.12 0.81; O -0.85 -2.35 -2.10; Ga -2.35 -2.11 -1.13", "formation_energy_eV": {"r²SCAN": 1.18, "HSE06": 1.07, "DD-PBE0": 0.72, "HISS": 0.69, "HSE06, relaxed": 1.02}}], "level_(+1/−1)_with_H⁻_alone_at_−1,_from_the_conduction_edge_eV": {"r²SCAN": 1.24, "HSE06": 1.05, "DD-PBE0": 0.71, "HISS": 0.66, "HSE06, relaxed": 1.04}, "methods_agree_on_its_sign": true, "lowest_hydroxyls_beside_two_trapped_electrons_at_charge_−1,_from_405_starts": [{"hydrogen_is": "a hydroxyl", "hydrogen": [{"nearest_O_Å": 0.972, "next_O_Å": 1.93, "between_those_O_Å": 2.67, "nearest_O's_metals": "Zn at 2.09 Å (5 O), In at 2.21 Å (6 O), In at 2.39 Å (6 O)", "Bader_charge_e": 0.57}], "trapped_electrons": {"of_the_highest_filled_level": "In with 4 O has 22% (and gains 0.77 e), Zn with 4 O has 16% (and gains 0.30 e)", "closest_of_those_metals": "In–Zn at 2.75 Å, against 3.63 in the perfect film"}, "H's_wavenumbers_cm⁻¹": [3594, 989, 673], "film's_change": {"furthest_move": "O by 2.13 Å", "move_over_0.5_Å": "4 O, 1 In and 1 Zn", "bonds_broken": "2 In–O and 3 Zn–O", "bonds_made": "2 In–O, 1 Ga–O and 2 Zn–O"}, "atoms_within_3.5_Å_xyz": "H 0.00 0.00 0.00; O -0.19 -0.60 0.74; O -1.18 1.10 -1.06; In -2.42 -0.53 -0.12; In 0.83 0.44 2.41; Zn -0.11 -2.59 0.11; Zn 2.56 -0.72 -0.21; Zn -0.77 2.61 0.10; O 1.55 -2.18 -0.93; O 0.70 2.41 1.34; O 2.38 0.88 -1.44; In 0.52 1.12 -2.70; O 2.63 0.48 1.30; Zn 2.43 2.21 0.16; O -1.92 -2.68 -0.66", "formation_energy_eV": {"r²SCAN": 1.09, "HSE06": 0.91, "DD-PBE0": 0.58, "HISS": 0.68, "HSE06, relaxed": 0.87}, "notes": ["The film doesn't go back once this form is undone, but in r²SCAN stays 0.68 eV over where it began, which could hide a gain of its own."]}, {"hydrogen_is": "a hydroxyl", "hydrogen": [{"nearest_O_Å": 0.965, "next_O_Å": 2.84, "between_those_O_Å": 3.07, "nearest_O's_metals": "Zn at 2.14 Å (4 O), In at 2.22 Å (6 O), Zn at 2.23 Å (5 O)", "Bader_charge_e": 0.55}], "trapped_electrons": {"of_the_highest_filled_level": "Ga with 3 O has 19% (and gains 0.66 e), In with 4 O has 15% (and gains 0.46 e)", "closest_of_those_metals": "Ga–In at 2.73 Å, against 3.11 in the perfect film"}, "H's_wavenumbers_cm⁻¹": [3714, 747, 621], "film's_change": {"furthest_move": "O by 1.51 Å", "move_over_0.5_Å": "1 O", "bonds_broken": "1 Ga–O", "bonds_made": "1 In–O and 1 Zn–O"}, "atoms_within_3.5_Å_xyz": "H 0.00 0.00 0.00; O 0.36 0.89 -0.02; Ga -2.23 -0.84 1.02; In -0.47 0.56 2.55; In 0.70 1.49 -2.14; Zn -0.91 2.58 0.31; Zn 2.47 1.06 0.70; O 0.50 -0.53 -2.74; O -3.02 -0.87 -0.69; O 3.20 -0.57 -0.04; O 1.65 1.29 2.64; O 1.36 -2.63 1.62; O 2.63 1.93 -1.13; O 0.26 3.31 -1.08", "formation_energy_eV": {"r²SCAN": 1.26, "HSE06": 1.09, "DD-PBE0": 0.75, "HISS": 0.83, "HSE06, relaxed": 1.06}, "notes": ["The film doesn't go back once this form is undone, but in r²SCAN stays 1.07 eV over where it began, which could hide a gain of its own."]}, {"hydrogen_is": "a hydroxyl", "hydrogen": [{"nearest_O_Å": 0.973, "next_O_Å": 1.93, "between_those_O_Å": 2.77, "nearest_O's_metals": "Zn at 1.98 Å (4 O), Zn at 2.21 Å (5 O), In at 2.48 Å (5 O)", "Bader_charge_e": 0.59}], "trapped_electrons": {"of_the_highest_filled_level": "In with 4 O has 17% (and gains 0.53 e), In with 5 O has 17% (and gains 0.52 e)", "closest_of_those_metals": "In–In at 2.77 Å, against 3.36 in the perfect film"}, "H's_wavenumbers_cm⁻¹": [3577, 813, 725], "film's_change": {"furthest_move": "O by 1.78 Å", "move_over_0.5_Å": "1 O", "bonds_broken": "1 In–O", "bonds_made": "1 Zn–O"}, "atoms_within_3.5_Å_xyz": "H 0.00 0.00 0.00; O 0.90 -0.15 0.35; O -1.49 1.23 0.08; Zn 2.15 -1.28 -0.69; Zn 1.97 1.76 0.07; In -0.94 1.61 2.06; Ga -2.84 -0.04 0.11; O -1.11 -0.31 2.86; In 1.25 -1.38 2.48; In -0.70 -2.85 1.18; O 1.13 2.25 1.95; O -2.54 -1.82 0.61; O 3.06 0.43 -0.87; O -0.09 0.36 -3.47", "formation_energy_eV": {"r²SCAN": 1.3, "HSE06": 1.06, "DD-PBE0": 0.73, "HISS": 0.78, "HSE06, relaxed": 1.03}, "notes": ["Here, in r²SCAN, the highest filled level lies over the conduction edge or within 0.3 eV of it, so in a larger cell the band may take its electrons."]}], "that_level_with_the_lower_of_H⁻_and_a_hydroxyl_beside_two_trapped_electrons_eV": {"r²SCAN": 1.2, "HSE06": 1.02, "DD-PBE0": 0.69, "HISS": 0.66, "HSE06, relaxed": 1.0}, "methods_agree_on_that_one's_sign": true, "notes": ["The defect was undone at 49 minima of charge +1, and gains of up to 0.43 eV were added back at 20 of all 309."], "run_times": ["rough r²SCAN relaxations of a search, in our DFT code, 182 runs (168 to 169 atoms): 118 to 3,238 s each on 4 vCPUs (AMD EPYC, Intel Xeon).", "r²SCAN single points at the search's sites, with the search for lower states, in our DFT code, 3 runs (169 atoms): 85 to 118 s each on one H200.", "r²SCAN single points at the search's sites, with the search for lower states, in our DFT code (169 atoms): 121 s on one H100.", "r²SCAN relaxation and single point, in our DFT code, 8 runs (169 atoms): 12 to 23 s each on one H200.", "single points in HSE06, DD-PBE0, HISS, with the search for lower states, in our DFT code, 22 runs (168 to 169 atoms): 38 to 67 s each on one H200.", "HSE06 relaxation and single point, in our DFT code, 10 runs (168 to 169 atoms): 21 to 32 s each on one H200.", "r²SCAN relaxation and single point, in our DFT code, 6 runs (168 to 169 atoms): 162 to 551 s each on 8 vCPUs (AMD EPYC, Intel Xeon).", "rough r²SCAN relaxations of a search, in our DFT code (168 atoms): 51 s on 8 vCPUs (AMD EPYC).", "single points in r²SCAN, HSE06, DD-PBE0, HISS, with the search for lower states, in our DFT code (168 atoms): 137 s on one H200.", "single points in HSE06, with the search for lower states, in our DFT code (168 atoms): 41 s on one H200.", "the whole cell's rough r²SCAN force constants, by finite differences, in our DFT code, 18 runs (169 atoms): 124 to 176 s each on one H200.", "the whole cell's rough r²SCAN force constants, by finite differences, in our DFT code, 2 runs (169 atoms): 154 to 158 s each on one H100.", "r²SCAN relaxation and single point, in our DFT code (169 atoms): 19 s on one H100.", "r²SCAN saddle search and single point, in our DFT code (169 atoms): 20 s on one H100.", "HSE06 saddle search and single point, in our DFT code, 12 runs (169 atoms): 28 to 41 s each on one H200.", "r²SCAN saddle search and single point, in our DFT code, 11 runs (169 atoms): 13 to 28 s each on one H200.", "the molecule H₂ in each method, in our DFT code (2 atoms): 46 s on one H200.", "r²SCAN saddle search and single point, in our DFT code (169 atoms): 271 s on 8 vCPUs (AMD EPYC).", "single points in HSE06, DD-PBE0, HISS, with the search for lower states, in our DFT code, 4 runs (169 atoms): 42 to 59 s each on one H100.", "HSE06 saddle search and single point, in our DFT code (169 atoms): 43 s on one H100.", "r²SCAN force constants by finite differences, in our DFT code, 9 runs (169 atoms): 12 to 24 s each on one H200.", "HSE06 relaxation and single point, in our DFT code, 3 runs (169 atoms): 26 to 37 s each on one H100.", "r²SCAN force constants by finite differences, in our DFT code, 3 runs (169 atoms): 327 to 1,362 s each on 8 vCPUs (AMD EPYC, Intel Xeon)."]}